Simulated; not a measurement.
{"formula": "Rb2MnSnI6", "space_group": "R-3", "property": "relaxed structure and formation energy", "method": {"name": "r²SCAN+U+rVV10 (U = 1.7 eV on Mn)", "program": "our DFT code", "known_error": "On oxides and halides with a U in our tests, it missed measured formation enthalpies by 0.03 eV per atom and volumes by 2% on average. Its competing phases and elements may have used any of our builds. Put on one zero, their energies agreed within 0.13 meV per atom in nine of ten, but about one magnetic run in fifty ended in another state."}, "notes": ["A learned potential took the relaxation's first steps, and DFT finished it. No distortion of lower symmetry was looked for, except any that an order of spins or orbitals brings, so the crystal may be unstable against one.", "The values with spin–orbit coupling rest on a further run, with no atom moved and the spins started along c. All the others leave it out. In our tests on six compounds, our DFT code and VASP differed by 0.01 eV per atom on average in the coupling's effect on the formation energy.", "The hull is built from a list of measured and predicted phases of these elements, in the same method. Most of those were relaxed by a learned potential and then loosely by DFT, which in a few left the potential's cell as it was.", "The energies of the metals with a U, and of O₂, F₂ and Cl₂, each have a shift that is fitted to measured formation enthalpies.", "The formation energy is relative to bcc Rb, Mn's fitted energy, grey Sn and solid I₂.", "Our list of phases has no other structure of this formula, so none was compared.", "Its gap is called direct or indirect in the zone of the magnetic cell, which is twice as large as the crystal's primitive cell and folds its bands.", "In our tests on five chlorides and bromides, the gap in r²SCAN with a U was up to 1.5 eV too narrow.", "r²SCAN+U+rVV10 can choose the wrong magnetic order, or give one to a crystal that really has none."], "structure": {"cell": {"a": 8.477, "c": 19.865}, "sites": [["Rb", "6c", 0, 0, 0.2453], ["Mn", "3a", 0, 0, 0], ["Sn", "3b", 0, 0, 0.5], ["I", "18f", 0.0164, 0.436, 0.7486]], "relaxed_in": "r²SCAN+U+rVV10 (U = 1.7 eV on Mn)", "before_relaxation": {"source": "a calculated one from the Alexandria database", "space_group": "R-3", "cell": {"a": 8.549, "c": 20.372}, "sites": [["Rb", "6c", 0, 0, 0.2416], ["Mn", "3a", 0, 0, 0], ["Sn", "3b", 0, 0, 0.5], ["I", "18f", 0.0182, 0.4429, 0.7476]]}}, "values": {"formation_energy_eV_per_atom": -1.073, "energy_above_hull_meV_per_atom": 40, "band_gap_eV": 2.07, "gap_is_direct": false, "least_direct_gap_eV": 2.1, "density_g_per_cm3": 4.46, "volume_Å3_per_atom": 41.21, "magnetic_order": "antiferromagnetic", "kind_of_order_is_decided_in_this_method": true, "net_moment_μB_per_formula_unit": 0.0, "formation_energy_with_spin_orbit_eV_per_atom": -1.056, "band_gap_with_spin_orbit_eV": 1.97, "dimensions_of_bonding": 3, "is_polar": false, "nearest_neighbours_Å": {"Mn–I": 2.91, "Sn–I": 3.13, "Rb–I": 3.63}, "neighbours": {"Rb": "9 I (3 at 3.63, 3 at 4.04 and 3 at 4.29 Å) [3 more I at 4.85 Å]", "Mn": "6 I at 2.91 Å [MnI₆ octahedron]", "Sn": "6 I at 3.13 Å [SnI₆ octahedron, angles 86 to 94°]", "I": "1 Mn at 2.91 Å, 1 Sn at 3.13 Å (Mn–I–Sn 156°) and 3 Rb (1 at 3.63, 1 at 4.04 and 1 at 4.29 Å)"}, "lowest_mixture_of_other_formulas": [{"formula": "RbSnI3", "space_group": "Pnma", "share_of_atoms": 0.5, "formation_energy_eV_per_atom": -1.028, "structure_is_from": "the Materials Project"}, {"formula": "Rb2MnI4", "space_group": "P2_1", "share_of_atoms": 0.35, "formation_energy_eV_per_atom": -1.347, "structure_is_by_analogy": true}, {"formula": "MnI2", "space_group": "P-3m1", "share_of_atoms": 0.15, "formation_energy_eV_per_atom": -0.848, "structure_is_from": "the Materials Project"}], "energy_above_that_mixture_meV_per_atom": 40}, "notes_on_the_results": {"notes": ["Through its 6 I, Mn shares corners with 6 Sn. Through its 6 I, Sn shares corners with 6 Mn. That count leaves out Rb.", "Occupations of the d shells' natural orbitals, out of 1 for each spin, with U = 1.7 eV on Mn: Mn, majority 1.00 × 3, 0.99 × 2 and minority 0.11 × 2, 0.02 × 3."]}, "run_times": {"relaxation_and_ground_state": ["The learned potential PET-OMat, first guess at the structure, which DFT may not use (10 atoms): 10 s on 4 vCPUs (AMD EPYC).", "Our DFT code, r²SCAN+U+rVV10 single point, 3 runs (10 atoms, spin-polarised): from 14 s (32 k-points, light settings) to 19 s (3×3×3 k-mesh) on 4 vCPUs (Intel Xeon), summing to 47 s.", "Our DFT code, r²SCAN+U+rVV10 single point, 4 runs (20 atoms, 16 k-points, spin-polarised, light settings): 11 to 21 s each on 16 vCPUs (Intel Xeon), summing to 68 s.", "Our DFT code, r²SCAN+U+rVV10 relaxation, 4 runs (spin-polarised): from 11 s (10 atoms, 3×3×3 k-mesh, 6 steps) to 50 s (20 atoms, 64 k-points, 2 steps) on 16 vCPUs (Intel Xeon), summing to 1.8 min.", "Our DFT code, r²SCAN+U+rVV10 relaxation (20 atoms, 60 k-points, spin-polarised, 2 steps): 4.9 min on 32 vCPUs (Intel Xeon).", "Our DFT code, r²SCAN+U+rVV10 single point (20 atoms, 60 k-points, spin-polarised): 7.1 min on 16 vCPUs (Intel Xeon).", "Our DFT code, r²SCAN+U+rVV10 single point with band energies, 3 runs (20 atoms, spin-polarised): from 26 s (12 k-points, bands at 9 k-points) to 2.3 min (64 k-points, bands at 94 k-points) on 16 vCPUs (Intel Xeon), summing to 4.5 min.", "Our DFT code, r²SCAN+U+rVV10+SOC single point with band energies (20 atoms, 12 k-points, bands at 9 k-points): 65 s on 16 vCPUs (Intel Xeon).", "Together these used 6.8 vCPU-hours."]}}